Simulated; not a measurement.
{"formula": "BaCrO4", "space_group": "Pnma", "property": "electric field gradients and quadrupole couplings", "method": {"name": "r²SCAN", "program": "dft", "known_error": "In our tests on 74 crystals, 83 quadrupole couplings of various elements lay typically 10% from the measured ones, and within 25% four times in five, though small ones can be far off."}, "notes": ["The gradients are for atoms at rest. Vzz is the tensor's principal value of largest size. A coupling is the size of eQVzz/h, for the isotope's tabulated quadrupole moment Q (Stone, IAEA, INDC(NDS)-0833, 2021). A site's number counts its element's sites in the structure's order.", "The remaining notes are on the crystal's structure and ground state.", "In a chromate or an alkali metal's vanadate, the gap in r²SCAN can be too wide, as four were by 15 to 23% in our tests."], "values": {"sites": {"Ba": {"Vzz_1e21_V_per_m2": 8.79, "asymmetry": 0.47, "isotope": "137Ba", "quadrupole_coupling_size_MHz": 50.2, "highest_NQR_line_MHz": 26.0}, "Cr": {"Vzz_1e21_V_per_m2": -1.53, "asymmetry": 0.21, "isotope": "53Cr", "quadrupole_coupling_size_MHz": 5.57, "highest_NQR_line_MHz": 2.8}, "O1": {"Vzz_1e21_V_per_m2": 2.76, "asymmetry": 0.42, "Vzz_axis": "towards a neighbouring Cr", "isotope": "17O", "quadrupole_coupling_size_MHz": 1.71, "highest_NQR_line_MHz": 0.496}, "O2": {"Vzz_1e21_V_per_m2": 2.66, "asymmetry": 0.28, "Vzz_axis": "towards a neighbouring Cr", "isotope": "17O", "quadrupole_coupling_size_MHz": 1.65, "highest_NQR_line_MHz": 0.486}, "O3": {"Vzz_1e21_V_per_m2": 3.19, "asymmetry": 0.44, "Vzz_axis": "towards a neighbouring Cr", "isotope": "17O", "quadrupole_coupling_size_MHz": 1.98, "highest_NQR_line_MHz": 0.572}}}, "structure": {"cell": {"a": 9.102, "b": 5.534, "c": 7.337}, "sites": [["Ba", "4c", 0.1836, 0.25, 0.1556], ["Cr", "4c", 0.058, 0.25, 0.6939], ["O", "4c", 0.1822, 0.25, 0.5334], ["O", "4c", 0.3907, 0.25, 0.8856], ["O", "8d", 0.0816, 0.0091, 0.8222]], "relaxed_in": "r²SCAN", "starting_structure": "a calculated one from the Materials Project"}, "measured": ["The measured quadrupole coupling of its Cr atoms is 4.9 MHz, for ⁵³Cr, at room temperature, by nuclear magnetic resonance, on a powder (Bastow et al., Physical Review Materials, 2023).", "The measured asymmetry of the field gradient of its Cr atoms is 0.16, at room temperature, by nuclear magnetic resonance, on a powder (Bastow et al., Physical Review Materials, 2023)."], "ground_state": {"method": "r²SCAN", "program": "dft", "energy_above_hull_meV_per_atom": 0, "magnetic_order": "none"}, "notes_on_the_results": {"notes": ["By Löwdin's projections, O1's p orbital along the axis of Vzz holds 1.50 electrons, and the two across it 1.61 each on average; O2's p orbital along the axis of Vzz holds 1.50 electrons, and the two across it 1.61 each on average; O3's p orbital along the axis of Vzz holds 1.50 electrons, and the two across it 1.62 each on average. These counts move charge from anions to cations, so they compare only between sites with like neighbours, and to about 0.03 electron. So small an imbalance says little about the gradient."]}, "run_times": {"this_property": ["r²SCAN single point with electric field gradients (24 atoms, 96 k-points): 38 s on 4 vCPUs (Intel Xeon).", "r²SCAN single point (24 atoms, 96 k-points): 40 s on 4 vCPUs (AMD EPYC).", "Together these used 5.2 vCPU-minutes."]}}